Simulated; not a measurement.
{"formula": "Pd5Zn4In", "space_group": "P4/mmm", "property": "plasma frequency and Fermi velocity", "method": {"name": "r²SCAN", "program": "The DFT code and BoltzTraP2 26.3.1", "known_error": "In our tests on 28 metals, its plasma frequencies missed the measured ones by 13% in the median and were mostly too high, most of all in the magnets Fe and FeSn, at 1.7 and 2.6 times the measured."}, "notes": ["BoltzTraP2 interpolated the bands from 891 irreducible k-points. The sums over the Fermi surface are at 300 K, without spin–orbit coupling. The plasma frequency is Drude's, unscreened. All electrons are taken to have one mean free path λ, which isn't calculated. Correlations that make electrons heavier are left out."], "structure": {"cell": {"a": 3.049, "c": 15.723}, "sites": [["Pd", "1a", 0, 0, 0], ["Pd", "2g", 0, 0, 0.1898], ["Pd", "2g", 0, 0, 0.3822], ["Zn", "2h", 0.5, 0.5, 0.0953], ["Zn", "2h", 0.5, 0.5, 0.2864], ["In", "1d", 0.5, 0.5, 0.5]], "relaxed_in": "r²SCAN", "starting_structure": "a calculated one from the Alexandria database"}, "values": {"plasma_frequency_eV": 6.28, "rms_fermi_velocity_1e5_m_per_s": 8.1, "resistivity_times_mean_free_path_1e-16_ohm_m2": 10.7, "lowest_plasma_frequency_eV": 5.87, "highest_plasma_frequency_eV": 6.47, "resistivity_times_mean_free_path_along_best_axis_1e-16_ohm_m2": 9.48, "resistivity_times_mean_free_path_along_worst_axis_1e-16_ohm_m2": 14.6}, "ground_state": {"method": "r²SCAN", "program": "dft", "energy_above_hull_meV_per_atom": 15, "magnetic_order": "none"}, "notes_on_the_results": {"notes": ["The plasma frequency is 6.47 eV in the ab plane and 5.87 along c, with a root mean square of 6.28. On their own k-mesh, these sums have 0.34 states per eV and atom at the Fermi level.", "The resistivity times λ is 9.48 × 10⁻¹⁶ Ω m² in the ab plane and 14.6 along c, with a harmonic mean of 10.7."]}, "run_times": {"this_property": ["r²SCAN single point with band energies (10 atoms, 324 k-points, bands at 63 k-points): 22 s on 4 vCPUs (AMD EPYC).", "r²SCAN single point with band energies, 6 runs (10 atoms, 324 k-points): from 9 s (bands at 144 k-points) to 23 s (bands at 891 k-points) on 16 vCPUs (AMD EPYC), summing to 90 s.", "BoltzTraP2, band interpolation and Boltzmann transport, 4 runs (10 atoms, 9 bands): from 13 s (144 irreducible k-points) to 22 s (891 irreducible k-points) on 4 vCPUs (Intel Xeon), summing to 65 s.", "Together these used 30 vCPU-minutes."]}}